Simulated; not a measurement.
{"formula": "MoO3", "space_group": "Pna2_1", "property": "Seebeck coefficient against doping and temperature", "of": {"carriers": "holes"}, "method": {"name": "Boltzmann equation at a constant relaxation time, on r²SCAN's bands with spin–orbit coupling", "program": "The DFT code and BoltzTraP2 26.3.1"}, "notes": ["BoltzTraP2 interpolated the bands from 452 k-points that symmetry leaves distinct, and misses further points near the edges by about 1 meV.", "Each mass is that of one parabolic band with as many holes and the same conductivity or Seebeck coefficient.", "The values without an axis are for grains of all orientations side by side.", "While one sign of carrier conducts, the coefficient depends on how the relaxation time changes with energy, and not on its length. The second set of values has scattering in proportion to the density of states, which in doped crystals missed measurements by more, nearly always falling short, and sometimes had the wrong sign.", "Doping only moves the Fermi level in the static crystal's bands, which is crude at 10²¹ per cm³. Phonon drag and polarons are left out, and whether the crystal can be so doped or so heated isn't calculated.", "The remaining notes are on the crystal's structure and ground state.", "The gap in r²SCAN is typically 20 to 30% too narrow, by our tests."], "caution": "Some of these results are doubtful; see the notes after them.", "values": {"net_doping_per_cm3": [1e+18, 1e+19, 1e+20, 1e+21], "seebeck_coefficient_microvolt_per_K": {"300 K": [788, 589, 393, 204], "600 K": [850, 652, 453, 254], "900 K": [879, 681, 482, 283]}, "seebeck_coefficient_with_scattering_by_density_of_states_microvolt_per_K": {"300 K": [700, 503, 314, 175], "600 K": [826, 628, 431, 241], "900 K": [863, 665, 466, 269]}, "seebeck_coefficient_by_axis_microvolt_per_K": {"a": {"300 K": [781, 583, 386, 198], "600 K": [847, 648, 450, 252], "900 K": [877, 678, 480, 281]}, "b": {"300 K": [779, 581, 385, 198], "600 K": [849, 651, 453, 255], "900 K": [880, 682, 484, 285]}, "c": {"300 K": [814, 616, 418, 224], "600 K": [856, 658, 459, 257], "900 K": [881, 682, 484, 284]}}, "conductivity_over_relaxation_time_1e18_per_ohm_m_s": {"300 K": [0.0085, 0.085, 0.85, 8.6], "600 K": [0.0088, 0.088, 0.88, 8.9], "900 K": [0.0087, 0.087, 0.87, 8.7]}, "conductivity_over_relaxation_time_by_axis_1e18_per_ohm_m_s": {"a": {"300 K": [0.0098, 0.098, 0.98, 9.8], "600 K": [0.0098, 0.098, 0.98, 9.8], "900 K": [0.0096, 0.096, 0.96, 9.5]}, "b": {"300 K": [0.0098, 0.098, 0.98, 9.7], "600 K": [0.0099, 0.099, 0.99, 9.9], "900 K": [0.0098, 0.098, 0.98, 9.8]}, "c": {"300 K": [0.0057, 0.057, 0.58, 6.3], "600 K": [0.0068, 0.068, 0.68, 7.0], "900 K": [0.0068, 0.068, 0.68, 6.8]}}, "fermi_level_below_the_valence_band_top_eV": {"300 K": [-0.16, -0.1, -0.04, 0.03], "600 K": [-0.38, -0.26, -0.14, -0.01], "900 K": [-0.61, -0.43, -0.25, -0.07]}, "conductivity_mass_in_electron_masses": {"300 K": [3.3, 3.3, 3.3, 3.3], "600 K": [3.2, 3.2, 3.2, 3.2], "900 K": [3.2, 3.2, 3.2, 3.2]}, "seebeck_mass_in_electron_masses": {"300 K": [9.8, 9.8, 9.9, 10], "600 K": [7.9, 7.9, 7.9, 7.6], "900 K": [6.6, 6.6, 6.6, 6.4]}, "highest_power_factor_over_relaxation_time_1e10_W_per_m_K2_s": {"300 K": 36, "600 K": 58, "900 K": 70}, "doping_at_that_power_factor_per_cm3": {"300 K": 1e+21, "600 K": 1e+21, "900 K": 1e+21}, "seebeck_coefficient_at_that_power_factor_microvolt_per_K": {"300 K": 204, "600 K": 254, "900 K": 283}, "gap_of_these_bands_eV": 2.18}, "structure": {"cell": {"a": 5.587, "b": 5.423, "c": 7.164}, "sites": [["Mo", "4a", 0.0834, 0.006, 0], ["O", "4a", 0.0083, 0.9309, 0.2479], ["O", "4a", 0.1987, 0.2867, 0.4594], ["O", "4a", 0.2512, 0.7711, 0.5362]], "relaxed_in": "r²SCAN", "starting_structure": "a calculated one from the Alexandria database"}, "ground_state": {"method": "r²SCAN", "program": "dft", "energy_above_hull_meV_per_atom": 0, "magnetic_order": "none"}, "notes_on_the_results": {"notes": ["The bands have a gap of 2.18 eV, against a gap of 2.19 eV without spin–orbit coupling.", "Within 0.3 eV of their top, the valence bands have maxima at Γ (one valley), at the zone-boundary point k = (0.5, 0.5, 0) (one valley, 0.05 eV lower), at Γ (one valley, 0.06 eV lower), at the zone-boundary point k = (0.5, 0.5, 0.5) (one valley, with one spin, 0.16 eV lower) and further off at other points. Here k is in the reciprocal axes of the conventional cell. Valleys with a barrier of under 15 meV between them count as one. Where the coupling parts the spins, a valley that is named for a point may lie beside it.", "The highest power factor is sought among the dopings of 10¹⁷ to 10²¹ per cm³ that give the coefficient the carriers' own sign, and leave the Fermi level within 0.5 eV of the gap. At 300, 600 and 900 K it is still rising at one of those limits."], "on_the_method": {"known_error": "In our only tests with gaps over 1 eV in r²SCAN, on three oxides and TiCoSb, whose gaps reach 2.2 eV, it fell short of all 14 measured coefficients, typically by a third."}}, "run_times": {"this_property": ["r²SCAN+SOC single point with band energies, 4 runs (16 atoms, 48 k-points): from 26 s (bands at 31 k-points) to 86 s (bands at 223 k-points) on 16 vCPUs (AMD EPYC), summing to 3.5 min.", "BoltzTraP2, band interpolation and Boltzmann transport (16 atoms, 32 bands, 452 irreducible k-points): 34 s on 4 vCPUs (Intel Xeon).", "BoltzTraP2, band interpolation and search for valleys (16 atoms, 32 bands, 452 irreducible k-points): 28 s on 4 vCPUs (Intel Xeon).", "Together these used 60 vCPU-minutes."]}}